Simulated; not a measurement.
{"material": "amorphous Ti₀.₇Nb₀.₃O₁.₅₆N₀.₃₉ on GaN", "family": "amorphous insulators on GaN and silicon carbide", "design": {"channel": "GaN", "host": "Ti", "guest": "Nb", "share": 0.3, "nitrogen": 0.2}, "what": "one periodic stack of amorphous Ti₀.₇Nb₀.₃O₁.₅₆N₀.₃₉ and GaN(0001), with two interfaces", "formula": "Ga120Nb11Ti26H18N135O66", "method": "Quenched from the melt with the learned potential PET-MAD, and partly relaxed in r²SCAN with the channel's inner planes held. The barriers use this stack's line-up, HSE06 edges for the channel, and dielectric-dependent PBE0 edges for the vibrating glass. The channel is two mirrored halves, whose backs are capped with hydrogen and face each other across a gap.", "check_against_measurements": {"summary": "Barriers for holes were compared with 18 photoemission values from three groups, mostly of simple oxides on GaN. A change of insulator within one group's values was 0.63 eV off, against 1.03 eV for predicting no change, but among the metal oxides alone it was hardly better than predicting no change. Barriers for electrons failed the same check (1.6 eV off, no better than no change), and oxynitrides, the interface's own dipole and the other properties are unchecked.", "properties": {"barrier for holes": {"bar": "missed, with an error in a change of 0.63 eV, where 0.5 was allowed and predicting no change gives 1.03", "least_change_taken_as_resolved": "0.65 eV"}}, "failed": {"barrier for electrons": "an error in a change of 1.63 eV, against a bar of 0.50 and 1.60 for predicting no change"}}, "known_limit": "Against 12 measured cases on GaN and SiC, ten of this method's conduction edges were within about 0.8 eV, as often high as low. MgO's was about 3 eV too low, and that of an oxide of Al and Ti 1.5 eV too high. So a change in the barrier for electrons between insulators was no better than predicting none.", "caveats": ["By our own rule, a cell is partly crystallised if its cations' strongest Bragg peak is over half a perfect crystal's. Glassy ones have 0.15 to 0.4 of it, and some lie between.", "The hybrid's gaps of these glasses can miss those of real films by about 2 eV either way. Silica's is 9.9 eV against a measured 8.9 (Afanas'ev and Stesmans, 2000), and MgO's barriers on GaN are 2.3 eV for holes and 0.1 for electrons, against a measured 1.2 and 2.8 (Supardan and colleagues, 2019)."], "against_photoemission": "This very pair wasn't compared. In the check's TiO₂ on GaN, the insulator's conduction edge over the channel's valence edge is 0.53 eV above one group's measured value, and the barrier for holes is 0.34 eV above one group's measured value. Nitrogen moves the valence edge, and this design may miss by another amount.", "quench_ps": 14.1, "partly_crystallised": false, "strongest_bragg_peak_of_the_cations": 0.312, "barriers_ev": {"electrons": 0.671, "holes": -0.221}, "r2scan_gap_at_one_k_point_ev": 1.61, "largest_force_left_ev_angstrom": 0.704, "structure_from_learned_potential": {"lattice_angstrom": [[9.567, 5.524, 0.0], [-9.567, 5.524, 0.0], [0.0, 0.0, 45.042]], "sites_fractional": [["Ga", 0.9947, 0.5003, 0.6258], ["Ga", 0.1608, 0.8306, 0.6208], ["Ga", 0.9959, 0.9934, 0.6211], ["Ga", 0.1613, 0.3315, 0.6158], ["Ga", 0.3324, 0.6688, 0.6216], ["Ga", 0.3286, 0.1634, 0.6212], ["Ga", 0.4964, 0.5017, 0.6256], ["Ga", 0.6628, 0.8354, 0.6212], ["Ga", 0.4932, 0.9999, 0.6248], ["Ga", 0.6561, 0.3297, 0.624], ["Ga", 0.8271, 0.6627, 0.6206], ["Ga", 0.8232, 0.163, 0.6239], ["N", 0.1611, 0.6601, 0.6086], ["N", 0.3279, 0.9972, 0.6076], ["N", 0.1618, 0.1653, 0.6078], ["N", 0.3301, 0.4989, 0.6092], ["N", 0.4967, 0.8365, 0.6078], ["N", 0.4934, 0.3355, 0.6089], ["N", 0.6609, 0.6666, 0.6083], ["N", 0.8324, 0.0016, 0.6089], ["N", 0.6587, 0.1661, 0.6089], ["N", 0.8274, 0.4929, 0.6092], ["N", 0.9937, 0.8261, 0.607], ["N", 0.993, 0.3316, 0.6105], ["Ga", 0.1656, 0.6651, 0.5653], ["Ga", 0.3336, 0.9994, 0.5649], ["Ga", 0.1666, 0.1653, 0.5641], ["Ga", 0.3354, 0.5015, 0.5648], ["Ga", 0.4999, 0.8348, 0.565], ["Ga", 0.5, 0.3344, 0.5656], ["Ga", 0.6657, 0.6665, 0.5651], ["Ga", 0.8331, 0.0004, 0.5652], ["Ga", 0.6646, 0.1665, 0.5657], ["Ga", 0.8326, 0.4983, 0.5657], ["Ga", 0.9994, 0.8318, 0.5643], ["Ga", 0.9969, 0.3334, 0.5652], ["N", 0.0, 0.5, 0.5511], ["N", 0.1667, 0.8333, 0.5511], ["N", 0.0, 0.0, 0.5511], ["N", 0.1667, 0.3333, 0.5511], ["N", 0.3333, 0.6667, 0.5511], ["N", 0.3333, 0.1667, 0.5511], ["N", 0.5, 0.5, 0.5511], ["N", 0.6667, 0.8333, 0.5511], ["N", 0.5, 0.0, 0.5511], ["N", 0.6667, 0.3333, 0.5511], ["N", 0.8333, 0.6667, 0.5511], ["N", 0.8333, 0.1667, 0.5511], ["Ga", 0.0, 0.5, 0.5076], ["Ga", 0.1667, 0.8333, 0.5076], ["Ga", 0.0, 0.0, 0.5076], ["Ga", 0.1667, 0.3333, 0.5076], ["Ga", 0.3333, 0.6667, 0.5076], ["Ga", 0.3333, 0.1667, 0.5076], ["Ga", 0.5, 0.5, 0.5076], ["Ga", 0.6667, 0.8333, 0.5076], ["Ga", 0.5, 0.0, 0.5076], ["Ga", 0.6667, 0.3333, 0.5076], ["Ga", 0.8333, 0.6667, 0.5076], ["Ga", 0.8333, 0.1667, 0.5076], ["N", 0.1667, 0.6667, 0.4934], ["N", 0.3333, 1.0, 0.4934], ["N", 0.1667, 0.1667, 0.4934], ["N", 0.3333, 0.5, 0.4934], ["N", 0.5, 0.8333, 0.4934], ["N", 0.5, 0.3333, 0.4934], ["N", 0.6667, 0.6667, 0.4934], ["N", 0.8333, 1.0, 0.4934], ["N", 0.6667, 0.1667, 0.4934], ["N", 0.8333, 0.5, 0.4934], ["N", 0.0, 0.8333, 0.4934], ["N", 1.0, 0.3333, 0.4934], ["Ga", 0.1667, 0.6667, 0.4499], ["Ga", 0.3333, 1.0, 0.4499], ["Ga", 0.1667, 0.1667, 0.4499], ["Ga", 0.3333, 0.5, 0.4499], ["Ga", 0.5, 0.8333, 0.4499], ["Ga", 0.5, 0.3333, 0.4499], ["Ga", 0.6667, 0.6667, 0.4499], ["Ga", 0.8333, 1.0, 0.4499], ["Ga", 0.6667, 0.1667, 0.4499], ["Ga", 0.8333, 0.5, 0.4499], ["Ga", 0.0, 0.8333, 0.4499], ["Ga", 1.0, 0.3333, 0.4499], ["N", 0.0, 0.5, 0.4357], ["N", 0.1667, 0.8333, 0.4357], ["N", 0.0, 0.0, 0.4357], ["N", 0.1667, 0.3333, 0.4357], ["N", 0.3333, 0.6667, 0.4357], ["N", 0.3333, 0.1667, 0.4357], ["N", 0.5, 0.5, 0.4357], ["N", 0.6667, 0.8333, 0.4357], ["N", 0.5, 0.0, 0.4357], ["N", 0.6667, 0.3333, 0.4357], ["N", 0.8333, 0.6667, 0.4357], ["N", 0.8333, 0.1667, 0.4357], ["Ga", 0.0, 0.5, 0.3923], ["Ga", 0.1667, 0.8333, 0.3923], ["Ga", 0.0, 0.0, 0.3923], ["Ga", 0.1667, 0.3333, 0.3923], ["Ga", 0.3333, 0.6667, 0.3923], ["Ga", 0.3333, 0.1667, 0.3923], ["Ga", 0.5, 0.5, 0.3923], ["Ga", 0.6667, 0.8333, 0.3923], ["Ga", 0.5, 0.0, 0.3923], ["Ga", 0.6667, 0.3333, 0.3923], ["Ga", 0.8333, 0.6667, 0.3923], ["Ga", 0.8333, 0.1667, 0.3923], ["N", 0.1667, 0.6667, 0.3781], ["N", 0.3333, 1.0, 0.3781], ["N", 0.1667, 0.1667, 0.3781], ["N", 0.3333, 0.5, 0.3781], ["N", 0.5, 0.8333, 0.3781], ["N", 0.5, 0.3333, 0.3781], ["N", 0.6667, 0.6667, 0.3781], ["N", 0.8333, 1.0, 0.3781], ["N", 0.6667, 0.1667, 0.3781], ["N", 0.8333, 0.5, 0.3781], ["N", 0.0, 0.8333, 0.3781], ["N", 1.0, 0.3333, 0.3781], ["H", 0.3333, 1.0, 0.3554], ["H", 0.1667, 0.1667, 0.3554], ["H", 0.3333, 0.5, 0.3554], ["H", 0.5, 0.8333, 0.3554], ["H", 0.6667, 0.6667, 0.3554], ["H", 0.6667, 0.1667, 0.3554], ["H", 0.8333, 0.5, 0.3554], ["H", 0.0, 0.8333, 0.3554], ["H", 1.0, 0.3333, 0.3554], ["Ga", 0.9984, 0.4979, 0.0026], ["Ga", 0.166, 0.8306, 0.0004], ["Ga", 0.0052, 0.0045, 0.0012], ["Ga", 0.1692, 0.3399, 0.9991], ["Ga", 0.3374, 0.6702, 0.0018], ["Ga", 0.3343, 0.1697, 0.9974], ["Ga", 0.5053, 0.507, 0.9996], ["Ga", 0.6693, 0.8394, 0.0025], ["Ga", 0.5001, 0.0023, 0.0004], ["Ga", 0.6663, 0.3347, 0.9991], ["Ga", 0.8337, 0.671, 0.9997], ["Ga", 0.8338, 0.17, 0.0004], ["N", 0.1673, 0.6648, 0.0146], ["N", 0.3319, 0.0012, 0.0131], ["N", 0.1712, 0.1731, 0.0133], ["N", 0.337, 0.5024, 0.0143], ["N", 0.5018, 0.8388, 0.0157], ["N", 0.5004, 0.3363, 0.0128], ["N", 0.6698, 0.6723, 0.0151], ["N", 0.8388, 0.006, 0.0146], ["N", 0.6664, 0.1697, 0.0145], ["N", 0.8309, 0.5029, 0.014], ["N", 0.0022, 0.8351, 0.0144], ["N", 0.0008, 0.3321, 0.0151], ["Ga", 0.167, 0.6665, 0.058], ["Ga", 0.3332, 0.0006, 0.0571], ["Ga", 0.168, 0.1681, 0.0571], ["Ga", 0.334, 0.4998, 0.0576], ["Ga", 0.5003, 0.8344, 0.0584], ["Ga", 0.4999, 0.3336, 0.0568], ["Ga", 0.6671, 0.667, 0.058], ["Ga", 0.8345, 0.0012, 0.0579], ["Ga", 0.6668, 0.1672, 0.0577], ["Ga", 0.8321, 0.5003, 0.0576], ["Ga", 0.0001, 0.8331, 0.0577], ["Ga", 0.0003, 0.3325, 0.058], ["N", 0.0, 0.5, 0.0719], ["N", 0.1667, 0.8333, 0.0719], ["N", 0.0, 0.0, 0.0719], ["N", 0.1667, 0.3333, 0.0719], ["N", 0.3333, 0.6667, 0.0719], ["N", 0.3333, 0.1667, 0.0719], ["N", 0.5, 0.5, 0.0719], ["N", 0.6667, 0.8333, 0.0719], ["N", 0.5, 0.0, 0.0719], ["N", 0.6667, 0.3333, 0.0719], ["N", 0.8333, 0.6667, 0.0719], ["N", 0.8333, 0.1667, 0.0719], ["Ga", 0.0, 0.5, 0.1153], ["Ga", 0.1667, 0.8333, 0.1153], ["Ga", 0.0, 0.0, 0.1153], ["Ga", 0.1667, 0.3333, 0.1153], ["Ga", 0.3333, 0.6667, 0.1153], ["Ga", 0.3333, 0.1667, 0.1153], ["Ga", 0.5, 0.5, 0.1153], ["Ga", 0.6667, 0.8333, 0.1153], ["Ga", 0.5, 0.0, 0.1153], ["Ga", 0.6667, 0.3333, 0.1153], ["Ga", 0.8333, 0.6667, 0.1153], ["Ga", 0.8333, 0.1667, 0.1153], ["N", 0.1667, 0.6667, 0.1295], ["N", 0.3333, 1.0, 0.1295], ["N", 0.1667, 0.1667, 0.1295], ["N", 0.3333, 0.5, 0.1295], ["N", 0.5, 0.8333, 0.1295], ["N", 0.5, 0.3333, 0.1295], ["N", 0.6667, 0.6667, 0.1295], ["N", 0.8333, 1.0, 0.1295], ["N", 0.6667, 0.1667, 0.1295], ["N", 0.8333, 0.5, 0.1295], ["N", 0.0, 0.8333, 0.1295], ["N", 1.0, 0.3333, 0.1295], ["Ga", 0.1667, 0.6667, 0.173], ["Ga", 0.3333, 1.0, 0.173], ["Ga", 0.1667, 0.1667, 0.173], ["Ga", 0.3333, 0.5, 0.173], ["Ga", 0.5, 0.8333, 0.173], ["Ga", 0.5, 0.3333, 0.173], ["Ga", 0.6667, 0.6667, 0.173], ["Ga", 0.8333, 1.0, 0.173], ["Ga", 0.6667, 0.1667, 0.173], ["Ga", 0.8333, 0.5, 0.173], ["Ga", 0.0, 0.8333, 0.173], ["Ga", 1.0, 0.3333, 0.173], ["N", 0.0, 0.5, 0.1872], ["N", 0.1667, 0.8333, 0.1872], ["N", 0.0, 0.0, 0.1872], ["N", 0.1667, 0.3333, 0.1872], ["N", 0.3333, 0.6667, 0.1872], ["N", 0.3333, 0.1667, 0.1872], ["N", 0.5, 0.5, 0.1872], ["N", 0.6667, 0.8333, 0.1872], ["N", 0.5, 0.0, 0.1872], ["N", 0.6667, 0.3333, 0.1872], ["N", 0.8333, 0.6667, 0.1872], ["N", 0.8333, 0.1667, 0.1872], ["Ga", 0.0, 0.5, 0.2306], ["Ga", 0.1667, 0.8333, 0.2306], ["Ga", 0.0, 0.0, 0.2306], ["Ga", 0.1667, 0.3333, 0.2306], ["Ga", 0.3333, 0.6667, 0.2306], ["Ga", 0.3333, 0.1667, 0.2306], ["Ga", 0.5, 0.5, 0.2306], ["Ga", 0.6667, 0.8333, 0.2306], ["Ga", 0.5, 0.0, 0.2306], ["Ga", 0.6667, 0.3333, 0.2306], ["Ga", 0.8333, 0.6667, 0.2306], ["Ga", 0.8333, 0.1667, 0.2306], ["N", 0.1667, 0.6667, 0.2449], ["N", 0.3333, 1.0, 0.2449], ["N", 0.1667, 0.1667, 0.2449], ["N", 0.3333, 0.5, 0.2449], ["N", 0.5, 0.8333, 0.2449], ["N", 0.5, 0.3333, 0.2449], ["N", 0.6667, 0.6667, 0.2449], ["N", 0.8333, 1.0, 0.2449], ["N", 0.6667, 0.1667, 0.2449], ["N", 0.8333, 0.5, 0.2449], ["N", 0.0, 0.8333, 0.2449], ["N", 1.0, 0.3333, 0.2449], ["H", 0.3333, 1.0, 0.2675], ["H", 0.1667, 0.1667, 0.2675], ["H", 0.3333, 0.5, 0.2675], ["H", 0.5, 0.8333, 0.2675], ["H", 0.6667, 0.6667, 0.2675], ["H", 0.6667, 0.1667, 0.2675], ["H", 0.8333, 0.5, 0.2675], ["H", 0.0, 0.8333, 0.2675], ["H", 1.0, 0.3333, 0.2675], ["N", 0.4777, 0.0006, 0.6671], ["Ti", 0.6564, 0.0387, 0.6899], ["O", 0.0202, 0.0003, 0.8086], ["O", 0.945, 0.2939, 0.9089], ["O", 0.9287, 0.1213, 0.7626], ["O", 0.5715, 0.7887, 0.8535], ["O", 0.4215, 0.7282, 0.8002], ["O", 0.7993, 0.6206, 0.6605], ["O", 0.6514, 0.8498, 0.6622], ["N", 0.9001, 0.3458, 0.7266], ["O", 0.5484, 0.2309, 0.7733], ["N", 0.807, 0.5134, 0.7142], ["O", 0.1044, 0.8726, 0.8501], ["Ti", 0.7014, 0.5392, 0.9142], ["O", 0.6535, 0.17, 0.9119], ["Ti", 0.4968, 0.206, 0.93], ["O", 0.326, 0.0759, 0.9009], ["O", 0.1954, 0.6542, 0.7094], ["Ti", 0.5145, 0.1527, 0.8118], ["O", 0.6832, 0.7044, 0.7094], ["O", 0.6578, 0.3183, 0.957], ["Ti", 0.654, 0.0053, 0.9397], ["O", 0.1233, 0.558, 0.9166], ["O", 0.1516, 0.7877, 0.9601], ["Ti", 0.3857, 0.2195, 0.7543], ["Ti", 0.2477, 0.4249, 0.7649], ["Ti", 0.4829, 0.8666, 0.8348], ["O", 0.8506, 0.9937, 0.9137], ["O", 0.0343, 0.9688, 0.6589], ["N", 0.2215, 0.7907, 0.8964], ["O", 0.8051, 0.4692, 0.7711], ["Ti", 0.8782, 0.8509, 0.9359], ["Nb", 0.4483, 0.1574, 0.6927], ["O", 0.3877, 0.3886, 0.8486], ["Nb", 0.4753, 0.7671, 0.7566], ["O", 0.8053, 0.1686, 0.959], ["O", 0.3716, 0.3544, 0.7703], ["Ti", 0.2233, 0.67, 0.8008], ["O", 0.3127, 0.9494, 0.7132], ["Nb", 0.1198, 0.0786, 0.6924], ["N", 0.1559, 0.328, 0.8017], ["Ti", 0.2894, 0.9381, 0.8695], ["O", 0.9881, 0.4963, 0.6671], ["Nb", 0.5022, 0.6761, 0.9368], ["O", 0.8425, 0.8454, 0.8624], ["O", 0.9942, 0.9515, 0.7201], ["Ti", 0.1618, 0.614, 0.8703], ["Ti", 0.8363, 0.341, 0.9371], ["N", 0.3368, 0.167, 0.9547], ["Ti", 0.8015, 0.8562, 0.7335], ["O", 0.6772, 0.8678, 0.9617], ["Ti", 0.5484, 0.3893, 0.8633], ["O", 0.3461, 0.8387, 0.7626], ["O", 0.0207, 0.0005, 0.9598], ["Ti", 0.7097, 0.8692, 0.8811], ["O", 0.5554, 0.0145, 0.8084], ["O", 0.2876, 0.7836, 0.8418], ["N", 0.1381, 0.2061, 0.9109], ["O", 0.1768, 0.8042, 0.6607], ["Nb", 0.3127, 0.8107, 0.6851], ["O", 0.8385, 0.6957, 0.9588], ["O", 0.665, 0.8579, 0.7599], ["O", 0.3323, 0.0687, 0.8277], ["Ti", 0.1557, 0.9596, 0.8086], ["Ti", 0.1743, 0.4167, 0.9209], ["O", 0.3663, 0.6883, 0.6624], ["Nb", 0.9784, 0.1572, 0.8044], ["O", 0.5657, 0.8558, 0.912], ["O", 0.3689, 0.5351, 0.9139], ["O", 0.5508, 0.3383, 0.7204], ["O", 0.1775, 0.448, 0.8765], ["Ti", 0.9629, 0.1576, 0.8901], ["N", 0.7188, 0.5593, 0.8727], ["O", 0.5424, 0.5544, 0.9595], ["Ti", 0.211, 0.8706, 0.7499], ["O", 0.035, 0.702, 0.7401], ["Ti", 0.2139, 0.3739, 0.8423], ["O", 0.3148, 0.145, 0.6616], ["O", 0.7913, 0.0203, 0.7138], ["N", 0.0215, 0.8572, 0.9136], ["O", 0.052, 0.198, 0.6894], ["Ti", 0.7217, 0.3493, 0.7392], ["Nb", 0.9022, 0.7127, 0.8538], ["O", 0.8444, 0.185, 0.8171], ["O", 0.7798, 0.1511, 0.6633], ["O", 0.1714, 0.5385, 0.8302], ["Nb", 0.0717, 0.7048, 0.9247], ["O", 0.3812, 0.6924, 0.962], ["Nb", 0.9888, 0.5276, 0.708], ["O", 0.8596, 0.5207, 0.9189], ["O", 0.9547, 0.4521, 0.9633], ["O", 0.695, 0.7179, 0.9136], ["N", 0.2446, 0.032, 0.7699], ["O", 0.7685, 0.0617, 0.8701], ["Ti", 0.6542, 0.1472, 0.8698], ["O", 0.9954, 0.6025, 0.866], ["O", 0.8644, 0.6676, 0.8156], ["N", 0.5117, 0.5361, 0.6675], ["Ti", 0.9124, 0.6564, 0.7736], ["O", 0.1762, 0.5519, 0.7716], ["N", 0.3012, 0.1662, 0.7152], ["Ti", 0.9519, 0.2033, 0.7264], ["O", 0.1711, 0.3772, 0.9593], ["O", 0.8369, 0.7568, 0.7609], ["Nb", 0.1777, 0.075, 0.927], ["O", 0.5147, 0.01, 0.9588], ["O", 0.1119, 0.7707, 0.7926], ["Nb", 0.6631, 0.5091, 0.6867], ["O", 0.1418, 0.3254, 0.7362], ["N", 0.6091, 0.2703, 0.8449], ["O", 0.6066, 0.3282, 0.665], ["N", 0.5389, 0.36, 0.9058], ["O", 0.494, 0.8271, 0.7116], ["N", 0.4881, 0.9942, 0.8659], ["Ti", 0.5351, 0.7035, 0.6845], ["O", 0.0562, 0.1981, 0.8523], ["O", 0.6154, 0.153, 0.7139], ["O", 0.4127, 0.5891, 0.7449]]}, "structure_after_r2scan": {"lattice_angstrom": [[9.567, 5.524, 0.0], [-9.567, 5.524, 0.0], [0.0, 0.0, 45.042]], "sites_fractional": [["Ga", 0.9991, 0.5002, 0.6252], ["Ga", 0.1643, 0.8313, 0.6219], ["Ga", 0.0001, 0.9939, 0.6217], ["Ga", 0.1643, 0.3321, 0.6165], ["Ga", 0.3361, 0.6697, 0.6221], ["Ga", 0.3321, 0.1636, 0.6212], ["Ga", 0.5008, 0.5023, 0.6261], ["Ga", 0.6665, 0.8365, 0.6218], ["Ga", 0.4964, 0.9999, 0.6251], ["Ga", 0.6599, 0.3316, 0.6246], ["Ga", 0.8302, 0.6631, 0.6219], ["Ga", 0.8273, 0.1646, 0.6234], ["N", 0.1653, 0.6618, 0.6087], ["N", 0.3308, 0.997, 0.6078], ["N", 0.1653, 0.1661, 0.608], ["N", 0.3333, 0.4996, 0.6094], ["N", 0.5006, 0.837, 0.6078], ["N", 0.4967, 0.3361, 0.6089], ["N", 0.665, 0.6679, 0.6087], ["N", 0.8364, 0.0021, 0.6091], ["N", 0.6619, 0.1672, 0.609], ["N", 0.8308, 0.4942, 0.6095], ["N", 0.9968, 0.8257, 0.6074], ["N", 0.9963, 0.3317, 0.6096], ["Ga", 0.1662, 0.6657, 0.5656], ["Ga", 0.3338, 0.999, 0.5652], ["Ga", 0.1668, 0.1655, 0.5644], ["Ga", 0.3357, 0.5017, 0.5652], ["Ga", 0.5003, 0.835, 0.5652], ["Ga", 0.5004, 0.3346, 0.5658], ["Ga", 0.6664, 0.6667, 0.5656], ["Ga", 0.8336, 0.0003, 0.5655], ["Ga", 0.6648, 0.1667, 0.566], ["Ga", 0.8327, 0.4985, 0.566], ["Ga", 0.9996, 0.8314, 0.5648], ["Ga", 0.9977, 0.3334, 0.5652], ["N", 0.0, 0.5, 0.5511], ["N", 0.1667, 0.8333, 0.5511], ["N", 0.0, 0.0, 0.5511], ["N", 0.1667, 0.3333, 0.5511], ["N", 0.3333, 0.6667, 0.5511], ["N", 0.3333, 0.1667, 0.5511], ["N", 0.5, 0.5, 0.5511], ["N", 0.6667, 0.8333, 0.5511], ["N", 0.5, 0.0, 0.5511], ["N", 0.6667, 0.3333, 0.5511], ["N", 0.8333, 0.6667, 0.5511], ["N", 0.8333, 0.1667, 0.5511], ["Ga", 0.0, 0.5, 0.5076], ["Ga", 0.1667, 0.8333, 0.5076], ["Ga", 0.0, 0.0, 0.5076], ["Ga", 0.1667, 0.3333, 0.5076], ["Ga", 0.3333, 0.6667, 0.5076], ["Ga", 0.3333, 0.1667, 0.5076], ["Ga", 0.5, 0.5, 0.5076], ["Ga", 0.6667, 0.8333, 0.5076], ["Ga", 0.5, 0.0, 0.5076], ["Ga", 0.6667, 0.3333, 0.5076], ["Ga", 0.8333, 0.6667, 0.5076], ["Ga", 0.8333, 0.1667, 0.5076], ["N", 0.1667, 0.6667, 0.4934], ["N", 0.3333, 1.0, 0.4934], ["N", 0.1667, 0.1667, 0.4934], ["N", 0.3333, 0.5, 0.4934], ["N", 0.5, 0.8333, 0.4934], ["N", 0.5, 0.3333, 0.4934], ["N", 0.6667, 0.6667, 0.4934], ["N", 0.8333, 1.0, 0.4934], ["N", 0.6667, 0.1667, 0.4934], ["N", 0.8333, 0.5, 0.4934], ["N", 0.0, 0.8333, 0.4934], ["N", 1.0, 0.3333, 0.4934], ["Ga", 0.1667, 0.6667, 0.4499], ["Ga", 0.3333, 1.0, 0.4499], ["Ga", 0.1667, 0.1667, 0.4499], ["Ga", 0.3333, 0.5, 0.4499], ["Ga", 0.5, 0.8333, 0.4499], ["Ga", 0.5, 0.3333, 0.4499], ["Ga", 0.6667, 0.6667, 0.4499], ["Ga", 0.8333, 1.0, 0.4499], ["Ga", 0.6667, 0.1667, 0.4499], ["Ga", 0.8333, 0.5, 0.4499], ["Ga", 0.0, 0.8333, 0.4499], ["Ga", 1.0, 0.3333, 0.4499], ["N", 0.0, 0.5, 0.4357], ["N", 0.1667, 0.8333, 0.4357], ["N", 0.0, 0.0, 0.4357], ["N", 0.1667, 0.3333, 0.4357], ["N", 0.3333, 0.6667, 0.4357], ["N", 0.3333, 0.1667, 0.4357], ["N", 0.5, 0.5, 0.4357], ["N", 0.6667, 0.8333, 0.4357], ["N", 0.5, 0.0, 0.4357], ["N", 0.6667, 0.3333, 0.4357], ["N", 0.8333, 0.6667, 0.4357], ["N", 0.8333, 0.1667, 0.4357], ["Ga", 0.0, 0.5, 0.3923], ["Ga", 0.1667, 0.8333, 0.3923], ["Ga", 0.0, 0.0, 0.3923], ["Ga", 0.1667, 0.3333, 0.3923], ["Ga", 0.3333, 0.6667, 0.3923], ["Ga", 0.3333, 0.1667, 0.3923], ["Ga", 0.5, 0.5, 0.3923], ["Ga", 0.6667, 0.8333, 0.3923], ["Ga", 0.5, 0.0, 0.3923], ["Ga", 0.6667, 0.3333, 0.3923], ["Ga", 0.8333, 0.6667, 0.3923], ["Ga", 0.8333, 0.1667, 0.3923], ["N", 0.1667, 0.6667, 0.3781], ["N", 0.3333, 1.0, 0.3781], ["N", 0.1667, 0.1667, 0.3781], ["N", 0.3333, 0.5, 0.3781], ["N", 0.5, 0.8333, 0.3781], ["N", 0.5, 0.3333, 0.3781], ["N", 0.6667, 0.6667, 0.3781], ["N", 0.8333, 1.0, 0.3781], ["N", 0.6667, 0.1667, 0.3781], ["N", 0.8333, 0.5, 0.3781], ["N", 0.0, 0.8333, 0.3781], ["N", 1.0, 0.3333, 0.3781], ["H", 0.3333, 1.0, 0.3554], ["H", 0.1667, 0.1667, 0.3554], ["H", 0.3333, 0.5, 0.3554], ["H", 0.5, 0.8333, 0.3554], ["H", 0.6667, 0.6667, 0.3554], ["H", 0.6667, 0.1667, 0.3554], ["H", 0.8333, 0.5, 0.3554], ["H", 0.0, 0.8333, 0.3554], ["H", 1.0, 0.3333, 0.3554], ["Ga", 0.9992, 0.4978, 0.002], ["Ga", 0.1669, 0.8292, 0.0007], ["Ga", 0.0056, 0.0029, 0.0011], ["Ga", 0.1695, 0.3382, 0.9992], ["Ga", 0.3384, 0.6689, 0.0013], ["Ga", 0.3349, 0.1683, 0.9976], ["Ga", 0.5056, 0.5059, 0.999], ["Ga", 0.6701, 0.8381, 0.0022], ["Ga", 0.5007, 0.0009, 0.0009], ["Ga", 0.6664, 0.3331, 0.9991], ["Ga", 0.8348, 0.6692, 0.9997], ["Ga", 0.8336, 0.1684, 0.0011], ["N", 0.1686, 0.6634, 0.0147], ["N", 0.3326, 0.9998, 0.0134], ["N", 0.1714, 0.1715, 0.0134], ["N", 0.3379, 0.5016, 0.0142], ["N", 0.5027, 0.8372, 0.0156], ["N", 0.501, 0.3357, 0.0128], ["N", 0.6705, 0.671, 0.0148], ["N", 0.8395, 0.0047, 0.0147], ["N", 0.6664, 0.1687, 0.0149], ["N", 0.8314, 0.501, 0.014], ["N", 0.003, 0.834, 0.0145], ["N", 0.0011, 0.3321, 0.0149], ["Ga", 0.1672, 0.6662, 0.0579], ["Ga", 0.3333, 0.0004, 0.0571], ["Ga", 0.1679, 0.1679, 0.057], ["Ga", 0.3342, 0.4999, 0.0574], ["Ga", 0.5003, 0.8341, 0.0583], ["Ga", 0.5, 0.3337, 0.0567], ["Ga", 0.6671, 0.6668, 0.0577], ["Ga", 0.8345, 0.001, 0.0579], ["Ga", 0.6665, 0.1672, 0.0578], ["Ga", 0.8322, 0.5, 0.0574], ["Ga", 0.0, 0.8331, 0.0577], ["Ga", 0.0005, 0.3327, 0.0578], ["N", 0.0, 0.5, 0.0719], ["N", 0.1667, 0.8333, 0.0719], ["N", 0.0, 0.0, 0.0719], ["N", 0.1667, 0.3333, 0.0719], ["N", 0.3333, 0.6667, 0.0719], ["N", 0.3333, 0.1667, 0.0719], ["N", 0.5, 0.5, 0.0719], ["N", 0.6667, 0.8333, 0.0719], ["N", 0.5, 0.0, 0.0719], ["N", 0.6667, 0.3333, 0.0719], ["N", 0.8333, 0.6667, 0.0719], ["N", 0.8333, 0.1667, 0.0719], ["Ga", 0.0, 0.5, 0.1153], ["Ga", 0.1667, 0.8333, 0.1153], ["Ga", 0.0, 0.0, 0.1153], ["Ga", 0.1667, 0.3333, 0.1153], ["Ga", 0.3333, 0.6667, 0.1153], ["Ga", 0.3333, 0.1667, 0.1153], ["Ga", 0.5, 0.5, 0.1153], ["Ga", 0.6667, 0.8333, 0.1153], ["Ga", 0.5, 0.0, 0.1153], ["Ga", 0.6667, 0.3333, 0.1153], ["Ga", 0.8333, 0.6667, 0.1153], ["Ga", 0.8333, 0.1667, 0.1153], ["N", 0.1667, 0.6667, 0.1295], ["N", 0.3333, 1.0, 0.1295], ["N", 0.1667, 0.1667, 0.1295], ["N", 0.3333, 0.5, 0.1295], ["N", 0.5, 0.8333, 0.1295], ["N", 0.5, 0.3333, 0.1295], ["N", 0.6667, 0.6667, 0.1295], ["N", 0.8333, 1.0, 0.1295], ["N", 0.6667, 0.1667, 0.1295], ["N", 0.8333, 0.5, 0.1295], ["N", 0.0, 0.8333, 0.1295], ["N", 1.0, 0.3333, 0.1295], ["Ga", 0.1667, 0.6667, 0.173], ["Ga", 0.3333, 1.0, 0.173], ["Ga", 0.1667, 0.1667, 0.173], ["Ga", 0.3333, 0.5, 0.173], ["Ga", 0.5, 0.8333, 0.173], ["Ga", 0.5, 0.3333, 0.173], ["Ga", 0.6667, 0.6667, 0.173], ["Ga", 0.8333, 1.0, 0.173], ["Ga", 0.6667, 0.1667, 0.173], ["Ga", 0.8333, 0.5, 0.173], ["Ga", 0.0, 0.8333, 0.173], ["Ga", 1.0, 0.3333, 0.173], ["N", 0.0, 0.5, 0.1872], ["N", 0.1667, 0.8333, 0.1872], ["N", 0.0, 0.0, 0.1872], ["N", 0.1667, 0.3333, 0.1872], ["N", 0.3333, 0.6667, 0.1872], ["N", 0.3333, 0.1667, 0.1872], ["N", 0.5, 0.5, 0.1872], ["N", 0.6667, 0.8333, 0.1872], ["N", 0.5, 0.0, 0.1872], ["N", 0.6667, 0.3333, 0.1872], ["N", 0.8333, 0.6667, 0.1872], ["N", 0.8333, 0.1667, 0.1872], ["Ga", 0.0, 0.5, 0.2306], ["Ga", 0.1667, 0.8333, 0.2306], ["Ga", 0.0, 0.0, 0.2306], ["Ga", 0.1667, 0.3333, 0.2306], ["Ga", 0.3333, 0.6667, 0.2306], ["Ga", 0.3333, 0.1667, 0.2306], ["Ga", 0.5, 0.5, 0.2306], ["Ga", 0.6667, 0.8333, 0.2306], ["Ga", 0.5, 0.0, 0.2306], ["Ga", 0.6667, 0.3333, 0.2306], ["Ga", 0.8333, 0.6667, 0.2306], ["Ga", 0.8333, 0.1667, 0.2306], ["N", 0.1667, 0.6667, 0.2449], ["N", 0.3333, 1.0, 0.2449], ["N", 0.1667, 0.1667, 0.2449], ["N", 0.3333, 0.5, 0.2449], ["N", 0.5, 0.8333, 0.2449], ["N", 0.5, 0.3333, 0.2449], ["N", 0.6667, 0.6667, 0.2449], ["N", 0.8333, 1.0, 0.2449], ["N", 0.6667, 0.1667, 0.2449], ["N", 0.8333, 0.5, 0.2449], ["N", 0.0, 0.8333, 0.2449], ["N", 1.0, 0.3333, 0.2449], ["H", 0.3333, 1.0, 0.2675], ["H", 0.1667, 0.1667, 0.2675], ["H", 0.3333, 0.5, 0.2675], ["H", 0.5, 0.8333, 0.2675], ["H", 0.6667, 0.6667, 0.2675], ["H", 0.6667, 0.1667, 0.2675], ["H", 0.8333, 0.5, 0.2675], ["H", 0.0, 0.8333, 0.2675], ["H", 1.0, 0.3333, 0.2675], ["N", 0.489, 0.0004, 0.6675], ["Ti", 0.6686, 0.0386, 0.6885], ["O", 0.0143, 0.969, 0.8087], ["O", 0.9378, 0.2824, 0.9117], ["O", 0.9355, 0.0747, 0.7598], ["O", 0.5743, 0.7785, 0.8551], ["O", 0.4285, 0.7179, 0.8015], ["O", 0.8112, 0.6308, 0.6619], ["O", 0.6614, 0.8568, 0.6627], ["N", 0.9162, 0.3349, 0.7258], ["O", 0.5471, 0.2122, 0.7745], ["N", 0.8268, 0.5065, 0.7109], ["O", 0.0973, 0.8507, 0.8508], ["Ti", 0.7, 0.531, 0.9134], ["O", 0.6521, 0.1619, 0.9129], ["Ti", 0.4967, 0.199, 0.9304], ["O", 0.3261, 0.0627, 0.9022], ["O", 0.2095, 0.6471, 0.7097], ["Ti", 0.5088, 0.1357, 0.8128], ["O", 0.6881, 0.7017, 0.7101], ["O", 0.6563, 0.3134, 0.9573], ["Ti", 0.653, 0.0018, 0.94], ["O", 0.1251, 0.5463, 0.9162], ["O", 0.1554, 0.7832, 0.9608], ["Ti", 0.3886, 0.201, 0.756], ["Ti", 0.2572, 0.4088, 0.7671], ["Ti", 0.4803, 0.8506, 0.8367], ["O", 0.8612, 0.989, 0.9122], ["O", 0.05, 0.9731, 0.6586], ["N", 0.2035, 0.7674, 0.8964], ["O", 0.8081, 0.4587, 0.7693], ["Ti", 0.8802, 0.8441, 0.9358], ["Nb", 0.4743, 0.1745, 0.6907], ["O", 0.3841, 0.3734, 0.8492], ["Nb", 0.4838, 0.7581, 0.7574], ["O", 0.8035, 0.1654, 0.9603], ["O", 0.3797, 0.3383, 0.7729], ["Ti", 0.2314, 0.6564, 0.8015], ["O", 0.3166, 0.9362, 0.7155], ["Nb", 0.1419, 0.0839, 0.6917], ["N", 0.1569, 0.3064, 0.802], ["Ti", 0.2833, 0.9187, 0.8708], ["O", 0.005, 0.4888, 0.6659], ["Nb", 0.5028, 0.6715, 0.9358], ["O", 0.8414, 0.829, 0.862], ["O", 0.0153, 0.9564, 0.7191], ["Ti", 0.1523, 0.5922, 0.8709], ["Ti", 0.8393, 0.3358, 0.9372], ["N", 0.3373, 0.1594, 0.9554], ["Ti", 0.8339, 0.886, 0.7383], ["O", 0.6811, 0.8646, 0.9615], ["Ti", 0.5459, 0.3758, 0.8632], ["O", 0.3465, 0.8186, 0.7651], ["O", 0.02, 0.9953, 0.9599], ["Ti", 0.7192, 0.8654, 0.8811], ["O", 0.5566, 0.0029, 0.8112], ["O", 0.2845, 0.7703, 0.8426], ["N", 0.1394, 0.197, 0.9111], ["O", 0.1885, 0.8052, 0.6612], ["Nb", 0.321, 0.8103, 0.6865], ["O", 0.8435, 0.6882, 0.9588], ["O", 0.6727, 0.8541, 0.7615], ["O", 0.3273, 0.0496, 0.8299], ["Ti", 0.1576, 0.9392, 0.8093], ["Ti", 0.1774, 0.4081, 0.9207], ["O", 0.378, 0.6914, 0.6623], ["Nb", 0.9842, 0.1297, 0.8032], ["O", 0.5715, 0.8534, 0.9124], ["O", 0.3693, 0.534, 0.9117], ["O", 0.5733, 0.3531, 0.7201], ["O", 0.1401, 0.4021, 0.8773], ["Ti", 0.9719, 0.1595, 0.8889], ["N", 0.7151, 0.5471, 0.8722], ["O", 0.5409, 0.5487, 0.9589], ["Ti", 0.2159, 0.8548, 0.7505], ["O", 0.043, 0.6863, 0.7404], ["Ti", 0.2101, 0.3561, 0.8425], ["O", 0.3241, 0.1437, 0.6614], ["O", 0.8005, 0.0168, 0.7128], ["N", 0.0254, 0.8482, 0.9149], ["O", 0.0686, 0.2015, 0.6888], ["Ti", 0.7347, 0.3459, 0.7362], ["Nb", 0.8995, 0.6952, 0.8521], ["O", 0.844, 0.1499, 0.813], ["O", 0.7924, 0.1552, 0.6631], ["O", 0.1984, 0.5287, 0.8327], ["Nb", 0.0626, 0.6864, 0.9273], ["O", 0.3838, 0.688, 0.9616], ["Nb", 0.0061, 0.5169, 0.7069], ["O", 0.8581, 0.5114, 0.9178], ["O", 0.9624, 0.4643, 0.9622], ["O", 0.6974, 0.7123, 0.9136], ["N", 0.2468, 0.0169, 0.771], ["O", 0.7735, 0.0601, 0.8702], ["Ti", 0.6473, 0.1308, 0.8708], ["O", 0.9894, 0.5763, 0.862], ["O", 0.8568, 0.65, 0.8142], ["N", 0.5223, 0.5379, 0.6677], ["Ti", 0.9175, 0.6449, 0.7729], ["O", 0.1779, 0.5319, 0.7738], ["N", 0.325, 0.1687, 0.7148], ["Ti", 0.9677, 0.1938, 0.7252], ["O", 0.1734, 0.3708, 0.9594], ["O", 0.8532, 0.7559, 0.7594], ["Nb", 0.1782, 0.0653, 0.9275], ["O", 0.5133, 0.0021, 0.9594], ["O", 0.113, 0.7531, 0.7933], ["Nb", 0.6805, 0.5363, 0.691], ["O", 0.1521, 0.3038, 0.7387], ["N", 0.6053, 0.2542, 0.846], ["O", 0.6124, 0.3299, 0.665], ["N", 0.5381, 0.3513, 0.9058], ["O", 0.4998, 0.8195, 0.7129], ["N", 0.4832, 0.9749, 0.8685], ["Ti", 0.5447, 0.7061, 0.6846], ["O", 0.0532, 0.172, 0.8508], ["O", 0.6259, 0.1545, 0.7132], ["O", 0.4216, 0.5781, 0.7482]]}, "definitions": "The barrier for holes is the channel's valence edge less the insulator's, and that for electrons is the insulator's conduction edge less the channel's. By our own rule, the glass's valence edge passes over one filled level for every 20 anions, which in oxides usually puts it 0.2 to 0.7 eV under the highest, and with nitrogen can put it further. Its conduction edge passes over up to as many empty levels that are spread over fewer than ten atoms.", "run_times": ["r²SCAN and HSE06 on the channel's crystal (4 atoms): 11 s on 16 vCPUs (Intel Xeon).", "melt, quench and vibrations of the glass with PET-MAD, 6 runs (109 atoms): 2,332 to 2,613 s each on 4 vCPUs (AMD EPYC).", "r²SCAN relaxation of the glass in the DFT code, 6 runs (109 atoms): 186 to 731 s each on 16 vCPUs (AMD EPYC, Intel Xeon).", "levels of the glass in the DFT code, once with HSE06 and twice with dielectric-dependent PBE0, 6 runs (109 atoms): 435 to 658 s each on 16 vCPUs (Intel Xeon).", "melt and quench of the insulator on the channel with PET-MAD, 10 runs (286 atoms): 554 to 1,786 s each on 16 vCPUs (AMD EPYC, Intel Xeon).", "r²SCAN relaxation of the stack in the DFT code, 10 runs (376 atoms): 370 to 1,316 s each on 16 vCPUs (AMD EPYC, Intel Xeon)."]}